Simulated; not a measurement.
{"material": "AlN with Be on 16.7% of the cation sites and Sn on 16.7% of the cation sites, stress-free", "series": ["AlN with 8 Be on cation sites and 8 X on cation sites, in a cell of 48 formula units, stress-free: the element X changes", "AlN with n Be on cation sites and n Sn on cation sites, in a cell of 48 formula units, stress-free: the number n changes", "AlN with 8 X on cation sites and 8 Sn on cation sites, in a cell of 48 formula units, stress-free: the element X changes"], "method": "Plane-wave PAW DFT in our DFT code, with static nuclei, in a neutral periodic cell of 48 formula units, Al32Be8Sn8N48. Structures were searched with the learned potential PET-MAD, which also proposed the steps, and relaxed on r²SCAN+rVV10's forces at the k-point (¼, ¼, ¼). Values in r²SCAN, PBEsol and LDA are each relaxed again in that functional, on its own lattice, and HSE06's are single points on the r²SCAN+rVV10 structures. Energies, gaps and charges are taken on four k-points that include Γ, after a search for lower electronic states, which also tries spin in the main method, and in the others if the gap is narrow. A gap is between the last filled and the first empty level there, a defect's included. The smooth cutoff is centred at 570 eV, or 510 eV in HSE06. The cell's size and c/a are free, and it keeps its hexagonal or cubic shape. The cations are in one fixed quasi-random arrangement. Coordinations are Hoppe's effective ones, with their weighted bond lengths. The layered structure is the wurtzite's own cell, relaxed with each column's mean buckling held at zero, so it needn't be a minimum. Rock salt and zinc blende have a quasi-random arrangement of their own. Two cells' levels are lined up by the mean electrostatic potential at their N atoms. There is no vibrational, surface or interface energy.", "known_errors": ["The checks against measurements give mean differences, for r²SCAN+rVV10 unless another method is named. Our marks were set beforehand. A value's is in brackets, and changes between compositions or stresses have to be within 50% of their size, with 80% going the right way.", "The lattice constant a, against AlScN and GaScN films: 0.8% off on 13 values (mark 1%); the changes are 31% off; 9 of 9 go the right way. This met our marks.", "The ratio c/a, against AlScN, AlBN, GaScN and ZnMgO films: 0.9% off on 20 values (mark 1.5%); the changes are 33% off; 12 of 12 go the right way. This met our marks.", "The HSE06 gap, against AlScN, AlBN, AlYN and ZnMgO films: 12% off on 13 values (mark 10%); the changes are 39% off; 7 of 8 go the right way. This missed our marks.", "The dopant's share past which rock salt is lower than wurtzite, against where it first appears in films: 33% off on 4 values (mark 25%). This missed our marks. It's 49% against 35 to 40% in AlScN, 37% against 58% in ZnMgO, and 19% against 30% in AlCrN.", "Other dopants weren't checked, nor the effects of vacancies or strain.", "VASP's r²SCAN+rVV10 differs by 1% on 7 energies (of 339 meV per formula unit on average).", "In undoped crystals, on 33 energies (of 350 meV per formula unit on average), the differences from the RPA are 3% for r²SCAN+rVV10, 5% for r²SCAN, 9% for PBEsol, 6% for LDA and 4% for HSE06.", "A doped cell's stress-free phases are searched twice, the second time harder. So a lower form may remain.", "Another quasi-random arrangement of the dopants changed 36 energies between phases by 5% on average, and 27 meV per formula unit at most."], "energy_over_the_wurtzite_phase_meV_per_formula_unit": {"layered hexagonal (held flat)": {"r²SCAN+rVV10": 291.4, "r²SCAN": 297.5, "PBEsol": 265.3, "LDA": 270.4, "HSE06": 290.7, "methods_agree_on_the_sign": "yes"}, "rock salt": {"r²SCAN+rVV10": 419.3, "r²SCAN": 454.9, "PBEsol": 350.6, "LDA": 345.2, "HSE06": 424.5, "methods_agree_on_the_sign": "yes"}, "zinc blende": {"r²SCAN+rVV10": 8.8, "r²SCAN": 9.2, "PBEsol": 7.4, "LDA": 6.7, "HSE06": 12.8, "methods_agree_on_the_sign": "yes"}}, "lowest_of_these": {"r²SCAN+rVV10": "wurtzite", "r²SCAN": "wurtzite", "PBEsol": "wurtzite", "LDA": "wurtzite", "HSE06": "wurtzite"}, "changes": {"from": "AlN, stress-free", "the layered hexagonal (held flat) phase's energy over the wurtzite phase's, in meV per formula unit": {"r²SCAN+rVV10": 74.0, "r²SCAN": 70.1, "PBEsol": 80.6, "LDA": 89.2, "HSE06": 74.8, "methods_agree_on_the_sign": "yes"}, "the rock salt phase's energy over the wurtzite phase's, in meV per formula unit": {"r²SCAN+rVV10": 118.4, "r²SCAN": 112.7, "PBEsol": 141.9, "LDA": 151.2, "HSE06": 134.1, "methods_agree_on_the_sign": "yes"}, "the zinc blende phase's energy over the wurtzite phase's, in meV per formula unit": {"r²SCAN+rVV10": -39.1, "r²SCAN": -39.1, "PBEsol": -37.1, "LDA": -38.4, "HSE06": -39.5, "methods_agree_on_the_sign": "yes"}, "the wurtzite phase's gap, in eV": {"r²SCAN+rVV10": -2.51, "r²SCAN": -2.51, "PBEsol": -2.24, "LDA": -2.43, "HSE06": -2.43, "methods_agree_on_the_sign": "yes"}, "the wurtzite phase's last filled and first empty levels, in eV": {"HSE06": [0.92, -1.51]}}, "phases": {"wurtzite": {"search": "PET-MAD relaxed 51 starts, of which 51 kept this phase, and r²SCAN+rVV10 refined 2.", "r²SCAN+rVV10": {"a_A": 3.128, "c_A": 5.022, "c_over_a": 1.605, "mean_u": 0.3809, "least_and_most_buckling_of_a_column_A": [0.43, 0.72], "volume_per_cation_site_A3": 21.28, "by_element": {"Al": {"coordination": 4.0, "bond_A": 1.892, "bader_charge_e": 2.5}, "Be": {"coordination": 3.9, "bond_A": 1.822, "bader_charge_e": 1.73}, "Sn": {"coordination": 4.0, "bond_A": 2.038, "bader_charge_e": 2.04}, "N": {"coordination": 3.9, "bond_A": 1.899, "bader_charge_e": -2.29}}}, "r²SCAN": {"a_A": 3.133, "c_A": 5.029}, "PBEsol": {"a_A": 3.133, "c_A": 5.031}, "LDA": {"a_A": 3.108, "c_A": 4.991}, "gap_eV": {"r²SCAN+rVV10": 2.38, "r²SCAN": 2.39, "PBEsol": 1.87, "LDA": 1.99, "HSE06": 3.2}}, "layered hexagonal (held flat)": {"r²SCAN+rVV10": {"a_A": 3.272, "c_A": 4.433, "c_over_a": 1.355, "mean_u": 0.5, "least_and_most_buckling_of_a_column_A": [0.0, 0.0], "volume_per_cation_site_A3": 20.55, "by_element": {"Al": {"coordination": 4.0, "bond_A": 1.919, "bader_charge_e": 2.52}, "Be": {"coordination": 3.1, "bond_A": 1.787, "bader_charge_e": 1.74}, "Sn": {"coordination": 4.5, "bond_A": 2.065, "bader_charge_e": 2.15}, "N": {"coordination": 3.8, "bond_A": 1.917, "bader_charge_e": -2.33}}}, "r²SCAN": {"a_A": 3.274, "c_A": 4.451}, "PBEsol": {"a_A": 3.283, "c_A": 4.428}, "LDA": {"a_A": 3.259, "c_A": 4.385}, "gap_eV": {"r²SCAN+rVV10": 1.37, "r²SCAN": 1.39, "PBEsol": 0.93, "LDA": 1.03, "HSE06": 2.17}, "last_filled_and_first_empty_levels'_shifts_from_the_wurtzite_phase_eV": {"HSE06": [1.3, 0.27]}}, "rock salt": {"search": "PET-MAD relaxed 59 starts, of which 59 kept this phase, and r²SCAN+rVV10 refined 7.", "r²SCAN+rVV10": {"a_A": 4.142, "volume_per_cation_site_A3": 17.76, "by_element": {"Al": {"coordination": 5.8, "bond_A": 2.036, "bader_charge_e": 2.54}, "Sn": {"coordination": 5.9, "bond_A": 2.134, "bader_charge_e": 2.27}, "Be": {"coordination": 3.0, "bond_A": 1.735, "bader_charge_e": 1.74}, "N": {"coordination": 5.0, "bond_A": 1.996, "bader_charge_e": -2.36}}}, "r²SCAN": {"a_A": 4.15}, "PBEsol": {"a_A": 4.148}, "LDA": {"a_A": 4.114}, "gap_eV": {"r²SCAN+rVV10": 3.47, "r²SCAN": 3.45, "PBEsol": 2.74, "LDA": 2.82, "HSE06": 4.17}, "last_filled_and_first_empty_levels'_shifts_from_the_wurtzite_phase_eV": {"HSE06": [0.06, 1.03]}}, "zinc blende": {"search": "PET-MAD relaxed 51 starts, of which 51 kept this phase, and r²SCAN+rVV10 refined 2.", "r²SCAN+rVV10": {"a_A": 4.399, "volume_per_cation_site_A3": 21.28, "by_element": {"Al": {"coordination": 4.0, "bond_A": 1.892, "bader_charge_e": 2.49}, "Sn": {"coordination": 4.0, "bond_A": 2.043, "bader_charge_e": 1.99}, "Be": {"coordination": 3.9, "bond_A": 1.825, "bader_charge_e": 1.73}, "N": {"coordination": 3.9, "bond_A": 1.9, "bader_charge_e": -2.28}}}, "r²SCAN": {"a_A": 4.406}, "PBEsol": {"a_A": 4.406}, "LDA": {"a_A": 4.371}, "gap_eV": {"r²SCAN+rVV10": 2.75, "r²SCAN": 2.76, "PBEsol": 2.21, "LDA": 2.35, "HSE06": 3.56}, "last_filled_and_first_empty_levels'_shifts_from_the_wurtzite_phase_eV": {"HSE06": [-0.31, 0.05]}}}, "r²SCAN+rVV10_structure_of_the_wurtzite_phase": {"cell_A": [[9.384, 0.0, 0.0], [0.0, 10.836, 0.0], [0.0, 0.0, 10.044]], "fractional_positions": {"Al": "0.9911 0.0017 0.9968; 0.1682 0.2388 0.0013; 0.0056 0.1652 0.2494; 0.9958 0.0045 0.5001; 0.1691 0.2413 0.5014; 0.0044 0.1669 0.7484; 0.1743 0.4086 0.7505; 0.9989 0.6717 0.2543; 0.1698 0.9319 0.2474; 0.0021 0.4958 0.5084; 0.9935 0.6684 0.7485; 0.1748 0.9352 0.7495; 0.3294 0.1650 0.2532; 0.4954 0.4053 0.2490; 0.4989 0.2398 0.5113; 0.3394 0.4940 0.9909; 0.5081 0.7640 0.9834; 0.4952 0.9303 0.2470; 0.5034 0.7630 0.5148; 0.4924 0.9260 0.7528; 0.8312 0.2375 0.9932; 0.6648 0.1560 0.2513; 0.6630 0.9972 0.4978; 0.8318 0.2429 0.5068; 0.6628 0.1619 0.7452; 0.8270 0.4123 0.7466; 0.6615 0.5044 0.9853; 0.8339 0.9223 0.2423; 0.6647 0.4988 0.5160; 0.8304 0.7550 0.5055; 0.6627 0.6683 0.7547; 0.8289 0.9179 0.7571", "Be": "0.1709 0.4047 0.2532; 0.3380 0.0052 0.9964; 0.3380 0.0117 0.5071; 0.3317 0.1625 0.7447; 0.5013 0.4117 0.7552; 0.3466 0.6632 0.7597; 0.6654 0.9913 0.9970; 0.8265 0.7612 0.9942", "Sn": "0.0013 0.4976 0.9963; 0.1682 0.7623 0.9822; 0.1682 0.7651 0.5137; 0.4974 0.2364 0.9847; 0.3321 0.6610 0.2403; 0.3364 0.4897 0.5142; 0.8355 0.4097 0.2551; 0.6700 0.6748 0.2460", "N": "0.0004 0.0031 0.1873; 0.1655 0.2541 0.1914; 0.9966 0.1686 0.4381; 0.1579 0.4103 0.4335; 0.9974 0.0003 0.6888; 0.1692 0.2479 0.6878; 0.9993 0.1676 0.9380; 0.1774 0.4063 0.9376; 0.0159 0.5043 0.2014; 0.1565 0.7604 0.1955; 0.9929 0.6624 0.4431; 0.1689 0.9359 0.4363; 0.0016 0.4984 0.6974; 0.1698 0.7525 0.7156; 0.9817 0.6748 0.9352; 0.1693 0.9398 0.9373; 0.3317 0.0054 0.1814; 0.5019 0.2437 0.1951; 0.3353 0.1655 0.4401; 0.5143 0.4091 0.4363; 0.3347 0.0086 0.6793; 0.4979 0.2534 0.6982; 0.3189 0.1535 0.9279; 0.5025 0.4196 0.9317; 0.3286 0.4815 0.1860; 0.4973 0.7650 0.1771; 0.3453 0.6708 0.4450; 0.4958 0.9187 0.4375; 0.3391 0.5033 0.7130; 0.4939 0.7504 0.6997; 0.3457 0.6614 0.9423; 0.4970 0.9276 0.9405; 0.6664 0.9973 0.1858; 0.8325 0.2363 0.1846; 0.6680 0.1649 0.4406; 0.8317 0.4156 0.4579; 0.6661 0.9971 0.6850; 0.8335 0.2473 0.6920; 0.6784 0.1486 0.9335; 0.8216 0.4068 0.9394; 0.6553 0.4945 0.1802; 0.8474 0.7561 0.1807; 0.6643 0.6660 0.4523; 0.8339 0.9154 0.4355; 0.6625 0.4996 0.6992; 0.8306 0.7509 0.6897; 0.6730 0.6715 0.9447; 0.8291 0.9130 0.9441"}}, "run_times": ["one phase's search with PET-MAD, and its r²SCAN+rVV10 relaxations in our DFT code, 6 runs (96 atoms): 97 to 296 s each on 8 vCPUs (AMD EPYC, AMD EPYC 9755).", "one route's r²SCAN+rVV10 relaxations and elastic bands in our DFT code, with starts and steps from PET-MAD (96 atoms): 625 s on 8 vCPUs (AMD EPYC 9755).", "r²SCAN+rVV10 single points in our DFT code, with a search for lower electronic states and Bader charges (96 atoms): 373 s on 8 vCPUs (AMD EPYC 9755).", "the phases, bands and saddle relaxed again in r²SCAN, in our DFT code, with steps from PET-MAD (96 atoms): 402 s on 8 vCPUs (AMD EPYC 9755).", "r²SCAN single points in our DFT code, with a search for lower electronic states (96 atoms): 118 s on 8 vCPUs (AMD EPYC 9755).", "the phases, bands and saddle relaxed again in PBEsol, in our DFT code, with steps from PET-MAD (96 atoms): 465 s on 8 vCPUs (AMD EPYC 9755).", "PBEsol single points in our DFT code, with a search for lower electronic states (96 atoms): 69 s on 8 vCPUs (AMD EPYC 9755).", "the phases, bands and saddle relaxed again in LDA, in our DFT code, with steps from PET-MAD (96 atoms): 322 s on 8 vCPUs (AMD EPYC 9755).", "LDA single points in our DFT code, with a search for lower electronic states (96 atoms): 50 s on 8 vCPUs (AMD EPYC 9755).", "HSE06 single points in our DFT code, with a search for lower electronic states (96 atoms): 55 s on one H100."]}